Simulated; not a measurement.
{"formula": "Sc2CoPt", "space_group": "Fm-3m", "property": "magnetocrystalline anisotropy and orbital moments", "method": {"name": "r²SCAN with spin–orbit coupling, by second variation with a local stand-in for r²SCAN's exchange–correlation kernel in the spins' response", "program": "dft", "known_error": "We haven't tested its orbital moments against measurements."}, "notes": ["Orbital moments are means over a site's atoms, within atomic spheres, in second variation, and positive where parallel to the atom's spin.", "The finest k-mesh has 512 points, with 50 empty bands and a smearing of 0.1 eV.", "The remaining notes are on the crystal's structure and ground state.", "r²SCAN can give a metal moments that are too large, or that the real one lacks, and can choose the wrong order."], "structure": {"cell": {"a": 6.456}, "sites": [["Sc", "8c", 0.25, 0.25, 0.25], ["Co", "4a", 0, 0, 0], ["Pt", "4b", 0.5, 0.5, 0.5]], "relaxed_in": "r²SCAN", "starting_structure": "a calculated one from the Materials Project"}, "values": {"anisotropy_constant_MJ_per_m3": null, "spin_magnetisation_T": 0.18, "orbital_moments_μB": {"spins along a": {"Sc": -0.016, "Co": 0.04, "Pt": 0.036}}}, "ground_state": {"method": "r²SCAN", "program": "dft", "energy_above_hull_meV_per_atom": 0, "magnetic_order": "ferromagnetic"}, "notes_on_the_results": {"notes": ["Spin–orbit coupling is added to the collinear state by second variation. In r²SCAN the spin moments within atomic spheres are Sc −0.15, Co 1.58, Pt 0.15 μB.", "The crystal and its order are cubic, so to second order in the coupling no direction is favoured. The fourth-order constant that is left isn't calculated. In a metal it is usually some hundredths of a MJ/m³, but can be much more where an atom has a large orbital moment."]}, "run_times": {"this_property": ["r²SCAN single point with force-theorem magnetic anisotropy (4 atoms, 8×8×8 k-mesh, spin-polarised): 20 s on 4 vCPUs (AMD EPYC)."]}}